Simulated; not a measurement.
{"formula": "Mn2FeF6", "space_group": "P4_2/mnm", "property": "orbital make-up of the electronic states", "method": {"name": "r²SCAN+U (U = 1.7 eV on Mn and 2.5 eV on Fe), with Löwdin's projections of the states", "program": "our DFT code", "known_error": "In our tests on eleven compounds of Cr to Ni, VASP's U, which acts on other orbitals than our DFT code's, gave the d states 1 to 9 points more of the valence edge, in one made the lowest empty state another band's, and moved the d states' centre up by up to 0.4 eV and the anion's p down by up to 0.6 in the five where those were compared, while another choice of orbitals often changes a share by 10 to 60% of itself."}, "notes": ["Our DFT code projects the states on free atoms' orbitals, made orthogonal by Löwdin's method, and our own script averages over energy, so counts and shares are approximate.", "A shell's centre is the mean energy of the middle 80% of its filled states, over all its element's atoms, and its marks are the means around their 10% and 90% points. Its count includes its share of the bonds, so a formally empty shell has one too.", "What a shell has below the lowest energy that is counted, as in the 2s bands of N, O and F, is left out, so its count can be short.", "Energies are from the valence-band top, and states are counted down to −12 eV. A shell may have gaps between its marks, so its centre is a mean and needn't be a level. Weight in a distant band can pull a mark far out, and the centre too.", "The U lowers the filled states of the shell that it acts on and raises the empty ones, so these figures depend on its size.", "The shares of the highest filled and the lowest empty state are means over any states that are degenerate with them. Those within 0.3 eV can differ, since a flatter band nearby can outweigh that state.", "The remaining notes are on the crystal's structure and ground state.", "In our tests on five chlorides and bromides, the gap in r²SCAN with a U was up to 1.5 eV too narrow. We have tested no fluoride, whose gap may be several eV too narrow.", "r²SCAN+U can choose the wrong magnetic order, or give one to a crystal that really has none."], "caution": "Some of these results are doubtful; see the notes after them.", "values": {"filled_shells": {"Mn 3d": {"electrons_per_atom": 5.1, "centre_eV": -2.6, "lower_mark_eV": -6.0, "upper_mark_eV": -1.1}, "Fe 3d": {"electrons_per_atom": 6.1, "centre_eV": -3.3, "lower_mark_eV": -6.6, "upper_mark_eV": -0.3}, "F 2p": {"electrons_per_atom": 5.8, "centre_eV": -5.41, "lower_mark_eV": -6.8, "upper_mark_eV": -3.5}}, "shares_within_0.3_eV_of_the_valence_band_top_percent": {"Fe 3d": 90, "F 2p": 6, "Mn 3d": 3, "the rest": 1}, "shares_within_0.3_eV_of_the_conduction_band_bottom_percent": {"F 2p": 2, "Fe 3d": 1, "Mn 3d": 1, "the rest": 97}, "shares_of_the_highest_filled_state_percent": {"Fe 3d": 86, "F 2p": 7, "Mn 3d": 5, "the rest": 2}, "shares_of_the_lowest_empty_state_percent": {"the rest": 99}}, "structure": {"cell": {"a": 4.828, "c": 9.951}, "sites": [["Mn", "4e", 0, 0, 0.3331], ["Fe", "2a", 0, 0, 0], ["F", "4f", 0.2975, 0.2975, 0], ["F", "8j", 0.3058, 0.3058, 0.3345]], "relaxed_in": "r²SCAN+U (U = 1.7 eV on Mn and 2.5 eV on Fe)", "starting_structure": "a calculated one from the Alexandria database"}, "ground_state": {"method": "r²SCAN+U", "program": "our DFT code", "energy_above_hull_meV_per_atom": 2, "magnetic_order": "antiferromagnetic"}, "notes_on_the_results": {"notes": ["The rest of the states lies in shells that aren't named, such as most elements' outer s, or in no orbital, as between the atoms. At the conduction-band bottom it is so large that the named shells are a poor description. Most metals' empty p shells aren't projected on, so their neighbours' counts and shares take in part of that weight.", "The remaining notes are on the crystal's structure and ground state.", "The electrons with a U may settle in several states, and this is the lowest that a search found in this cell."]}, "run_times": {"this_property": ["Our DFT code, r²SCAN+U single point with density of states (18 atoms, 75 k-points, 864-point k-mesh for the density of states, spin-polarised): 44 s on 16 vCPUs (AMD EPYC)."]}}